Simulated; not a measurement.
{"material": "amorphous SiO₂/largely crystalline HfO₂ with an oxide layer of 75% Lu and 25% Sn", "family": "dipole layers between amorphous silica and largely crystalline hafnia", "design": {"dopant": "Sn", "codopant": "Lu", "share": 75}, "added_cations_1e14_per_cm2": {"Lu": 5.44, "Sn": 1.81}, "method": "Learned potentials made this structure. NEP89 quenched the two films, and PET-MAD relaxed them, and then, with every mass set to 25 u, melted the middle of the stack at 5000 K, held it at 3200 K for 4.5 ps, cooled it to 1400 K in 9 ps and then to 100 K, and relaxed it. r²SCAN at 500 eV (PAW, Γ point, dipole correction) then relaxed it for up to 12 steps, towards 0.12 eV/Å. Atoms tagged 0 stayed where the potentials put them, and those tagged 2 moved as one body. The undoped stacks' and crystalline oxides' values were calculated beforehand in the DFT code, with the same PAW files. A threshold shift is the vacuum step of a blank, which is the same stack with a layer of HfO₂, less this stack's.", "check_against_measurements": "This method missed its check: for six elements, differences between mean shifts were 0.32 V off, where 0.25 was allowed and predicting no change gives 0.44. That supports a large change's direction, and not its size. The other quantities are unchecked. No measured shift was compared for Lu. No measured shift was compared for Sn.", "limits": "There is no silicon channel, gate metal or fixed charge, and the layer was put at the interface by hand. The potentials have no explicit long-range electrostatics. PET-MAD's energies favour large dipoles more than r²SCAN's do, so it probably exaggerates differences between layers. The slab's free faces can set its gap. The melt's height is fixed by an assumed volume for each oxide, which the added thickness mostly repeats.", "note": "This is one small glass. Its step scatters from glass to glass by 0.6 to 1.2 V, depending on the layer, so only the mean of many is a prediction. A state's shares are as the DFT code divides it among the atoms, and another division would give other shares.", "zero_of_the_shifts": "The blank only adds HfO₂ to HfO₂, which should shift nothing, yet its vacuum step lies 0.26 ± 0.05 V from that of the stack with no layer, for an unknown cause. So the zero of these shifts is unsure by about that much, and those from the blank were mostly more negative than the measured ones.", "threshold_shift_of_all_cells_V": {"mean": -0.332, "standard_error": 0.072, "cells": 120, "mean_from_the_stack_with_no_layer": -0.061}, "r2SCAN": {"vacuum_step_hafnia_less_silica_eV": -1.394, "slab_gap_eV": 3.844, "highest_filled_state_shares": {"Si": 0.01, "O": 0.9, "Hf": 0.02, "Lu": 0.08, "Sn": 0.0}, "lowest_empty_state_shares": {"Si": 0.01, "O": 0.53, "Hf": 0.25, "Lu": 0.02, "Sn": 0.2}, "threshold_shift_V": 0.128, "largest_force_left_eV_per_angstrom": 0.076, "dopants": {"Lu": {"effective_coordination_number": 5.17, "oxygen_bond_angstrom": 2.206, "share_of_its_oxygens_on_Si": 0.55, "share_of_its_oxygens_on_Hf": 0.5}, "Sn": {"effective_coordination_number": 5.15, "oxygen_bond_angstrom": 2.041, "share_of_its_oxygens_on_Si": 0.27, "share_of_its_oxygens_on_Hf": 0.73}}, "Si_O_Si_bridges": 40, "oxygens_on_one_Si": 16, "O_O_bonds": 0}, "structure_from_the_learned_potentials": {"cell_angstrom": [10.5, 10.5, 29.0], "elements": "Si O Si O O O O O O Si O O Si O O O Si O O O Si O O O Si O O O O O Si O Si Si Si Si Si Si O O O O O Si Si O O O Si O O Si O Si Si O O Si O Si O O O O Si O O O O O Si O O O O Hf O O O O Hf O O Hf O Hf Hf O O O O O Hf O Hf O Hf O Hf Hf Hf O Hf O Hf O Hf O Hf O O Hf O O Hf O Hf O O O O O O Hf Hf Hf Hf O O O O Hf O O O O O O O O O Hf O O Lu O O O O O Lu Lu Lu Sn Lu O O Lu O Sn O O O O O", "tags": "110101100111101110000000111110101111000111001001001010011001101110010001122221121222121211112112111212122211222112112211121112211222222211112212111111111111111111111", "positions_angstrom": [[0.731, 4.053, 15.023], [3.943, 9.486, 19.224], [9.562, 9.841, 6.502], [0.362, 6.574, 11.699], [8.583, 8.67, 5.894], [0.154, 3.888, 11.989], [2.35, 9.852, 12.801], [3.155, 3.699, 8.058], [9.185, 4.072, 5.798], [5.574, 5.07, 10.231], [2.267, 0.066, 10.079], [0.409, 0.443, 15.936], [7.204, 7.595, 9.684], [2.905, 9.26, 7.79], [2.156, 1.811, 11.972], [5.653, 3.571, 9.642], [2.301, 9.047, 9.435], [1.441, 1.63, 7.493], [7.373, 2.01, 5.977], [2.531, 6.176, 7.508], [7.741, 3.559, 6.429], [5.068, 5.57, 7.787], [2.299, 7.861, 5.567], [6.284, 1.317, 8.249], [2.79, 0.337, 11.596], [1.344, 3.051, 9.81], [8.704, 7.645, 10.307], [6.0, 5.022, 11.819], [4.684, 8.237, 12.785], [8.574, 0.166, 7.519], [5.394, 9.233, 11.7], [7.752, 3.458, 8.084], [9.694, 9.986, 16.308], [6.854, 2.577, 9.143], [3.323, 4.408, 13.342], [7.16, 4.88, 12.933], [7.122, 0.737, 6.992], [2.515, 6.272, 5.89], [0.587, 4.054, 7.513], [4.497, 0.17, 11.543], [2.634, 4.318, 11.867], [4.003, 5.505, 9.921], [2.121, 0.061, 5.589], [1.067, 1.28, 5.924], [10.19, 5.338, 12.587], [4.037, 5.784, 5.413], [10.129, 0.573, 5.59], [0.745, 8.431, 9.777], [3.575, 5.255, 8.342], [0.416, 9.106, 7.014], [7.424, 3.344, 13.387], [7.108, 8.424, 6.593], [6.732, 6.06, 9.715], [5.492, 5.781, 6.227], [1.964, 9.177, 6.464], [6.044, 8.489, 10.4], [3.199, 8.203, 10.462], [1.657, 3.068, 8.23], [7.347, 8.009, 8.153], [1.542, 3.213, 11.395], [8.57, 5.566, 12.526], [6.373, 9.893, 6.434], [0.498, 4.412, 19.41], [9.956, 8.919, 12.195], [10.164, 7.985, 10.928], [0.985, 2.749, 5.215], [1.237, 5.369, 5.342], [7.524, 2.046, 10.478], [6.233, 7.219, 5.961], [6.572, 4.59, 5.901], [0.334, 4.105, 5.912], [6.477, 5.448, 14.327], [2.816, 3.846, 18.84], [2.491, 8.152, 21.964], [0.728, 3.219, 23.779], [4.24, 7.038, 22.251], [5.985, 5.632, 21.765], [4.007, 9.757, 15.984], [5.993, 1.293, 17.954], [7.744, 0.412, 23.716], [5.952, 0.011, 19.568], [4.236, 3.223, 23.778], [0.734, 0.41, 23.722], [4.233, 1.788, 22.253], [4.58, 3.415, 13.478], [0.74, 7.036, 22.258], [9.599, 5.792, 19.63], [7.732, 3.221, 23.775], [9.514, 1.963, 18.21], [4.254, 1.417, 20.081], [7.779, 9.534, 19.872], [8.317, 0.231, 15.724], [9.482, 4.371, 23.352], [6.509, 6.6, 17.975], [7.58, 2.766, 18.382], [2.478, 0.375, 21.768], [9.552, 0.267, 19.611], [5.704, 3.772, 18.851], [5.314, 7.146, 14.478], [2.482, 4.37, 23.353], [3.633, 8.298, 17.484], [5.984, 2.903, 21.958], [7.817, 8.07, 18.401], [4.232, 5.662, 23.719], [0.73, 1.785, 22.25], [4.246, 8.471, 23.779], [6.132, 5.592, 19.561], [4.269, 6.426, 20.002], [5.985, 4.372, 23.347], [7.739, 8.471, 23.777], [5.99, 8.155, 21.956], [2.372, 5.678, 19.581], [0.685, 9.668, 19.694], [9.483, 5.631, 21.772], [0.907, 2.856, 18.271], [10.32, 2.814, 14.624], [9.493, 9.624, 23.348], [9.493, 8.153, 21.964], [7.582, 3.114, 16.272], [1.796, 8.848, 16.996], [1.8, 7.803, 14.534], [0.744, 8.468, 23.785], [9.486, 6.887, 17.943], [4.189, 2.536, 18.26], [5.763, 3.328, 15.084], [7.735, 1.787, 22.246], [5.992, 9.62, 23.348], [7.789, 6.886, 20.142], [6.151, 9.202, 17.91], [5.987, 0.378, 21.765], [7.731, 5.664, 23.725], [7.74, 7.038, 22.252], [4.236, 0.412, 23.721], [2.481, 2.899, 21.967], [9.488, 0.378, 21.761], [2.476, 5.627, 21.769], [0.778, 6.819, 20.202], [6.194, 1.456, 14.619], [0.781, 1.692, 20.093], [4.397, 3.076, 16.38], [0.734, 5.66, 23.729], [2.491, 9.621, 23.353], [7.609, 1.554, 20.04], [9.482, 2.906, 21.959], [6.041, 10.268, 16.016], [4.485, 7.061, 16.165], [8.08, 4.431, 19.312], [3.719, 5.968, 13.513], [2.23, 3.916, 14.447], [9.216, 9.662, 17.83], [2.058, 9.832, 15.065], [0.754, 7.121, 16.342], [6.716, 1.471, 12.282], [8.557, 2.049, 14.815], [2.523, 7.623, 12.514], [0.12, 5.398, 14.197], [9.742, 8.598, 15.456], [8.478, 9.362, 13.626], [2.411, 1.41, 18.028], [2.369, 0.19, 19.702], [6.701, 8.544, 14.829], [0.736, 4.261, 16.625], [6.735, 9.839, 12.386], [8.586, 0.95, 13.19], [2.4, 6.618, 17.863]]}, "structure_after_r2SCAN": {"cell_angstrom": [10.5, 10.5, 29.0], "elements": "Si O Si O O O O O O Si O O Si O O O Si O O O Si O O O Si O O O O O Si O Si Si Si Si Si Si O O O O O Si Si O O O Si O O Si O Si Si O O Si O Si O O O O Si O O O O O Si O O O O Hf O O O O Hf O O Hf O Hf Hf O O O O O Hf O Hf O Hf O Hf Hf Hf O Hf O Hf O Hf O Hf O O Hf O O Hf O Hf O O O O O O Hf Hf Hf Hf O O O O Hf O O O O O O O O O Hf O O Lu O O O O O Lu Lu Lu Sn Lu O O Lu O Sn O O O O O", "tags": "110101100111101110000000111110101111000111001001001010011001101110010001122221121222121211112112111212122211222112112211121112211222222211112212111111111111111111111", "positions_angstrom": [[0.881, 4.04, 14.886], [4.13, 9.483, 19.08], [9.562, 9.841, 6.502], [0.475, 6.53, 11.58], [8.583, 8.67, 5.894], [0.229, 3.858, 11.931], [2.456, 9.829, 12.717], [3.155, 3.699, 8.058], [9.185, 4.072, 5.798], [5.627, 5.058, 10.195], [2.315, 0.056, 10.037], [0.56, 0.487, 15.799], [7.274, 7.51, 9.65], [2.905, 9.26, 7.79], [2.281, 1.8, 11.928], [5.679, 3.525, 9.691], [2.339, 9.039, 9.4], [1.441, 1.63, 7.493], [7.373, 2.01, 5.977], [2.531, 6.176, 7.508], [7.741, 3.559, 6.429], [5.068, 5.57, 7.787], [2.299, 7.861, 5.567], [6.284, 1.317, 8.249], [2.886, 0.324, 11.528], [1.36, 3.008, 9.797], [8.782, 7.561, 10.248], [6.105, 5.105, 11.775], [4.773, 8.24, 12.745], [8.574, 0.166, 7.519], [5.487, 9.202, 11.642], [7.752, 3.458, 8.084], [9.854, 10.014, 16.151], [6.881, 2.563, 9.134], [3.466, 4.365, 13.237], [7.284, 4.881, 12.851], [7.122, 0.737, 6.992], [2.515, 6.272, 5.89], [0.587, 4.054, 7.513], [4.591, 0.133, 11.451], [2.717, 4.303, 11.791], [4.054, 5.5, 9.911], [2.121, 0.061, 5.589], [1.067, 1.28, 5.924], [10.309, 5.324, 12.496], [4.037, 5.784, 5.413], [10.129, 0.573, 5.59], [0.793, 8.412, 9.676], [3.575, 5.255, 8.342], [0.416, 9.106, 7.014], [7.557, 3.334, 13.243], [7.108, 8.424, 6.593], [6.822, 5.969, 9.61], [5.492, 5.781, 6.227], [1.964, 9.177, 6.464], [6.105, 8.355, 10.401], [3.245, 8.187, 10.403], [1.657, 3.068, 8.23], [7.347, 8.009, 8.153], [1.624, 3.183, 11.362], [8.695, 5.582, 12.479], [6.373, 9.893, 6.434], [0.709, 4.406, 19.231], [10.072, 8.859, 12.1], [10.251, 7.926, 10.832], [0.985, 2.749, 5.215], [1.237, 5.369, 5.342], [7.629, 2.023, 10.416], [6.233, 7.219, 5.961], [6.572, 4.59, 5.901], [0.334, 4.105, 5.912], [6.62, 5.41, 14.269], [3.018, 3.837, 18.663], [2.71, 8.144, 21.771], [0.947, 3.211, 23.586], [4.459, 7.031, 22.058], [6.205, 5.624, 21.572], [4.178, 9.758, 15.863], [6.192, 1.278, 17.76], [7.964, 0.404, 23.523], [6.163, 0.01, 19.392], [4.455, 3.215, 23.585], [0.954, 0.402, 23.529], [4.453, 1.78, 22.06], [4.732, 3.374, 13.334], [0.959, 7.028, 22.065], [9.809, 5.778, 19.45], [7.951, 3.214, 23.582], [9.715, 1.956, 18.052], [4.469, 1.413, 19.896], [7.977, 9.523, 19.701], [8.466, 0.248, 15.588], [9.702, 4.364, 23.16], [6.726, 6.576, 17.789], [7.779, 2.76, 18.202], [2.698, 0.367, 21.575], [9.744, 0.262, 19.428], [5.915, 3.761, 18.657], [5.46, 7.115, 14.379], [2.701, 4.363, 23.16], [3.799, 8.304, 17.352], [6.203, 2.895, 21.765], [8.01, 8.054, 18.223], [4.452, 5.655, 23.526], [0.949, 1.777, 22.058], [4.466, 8.463, 23.586], [6.349, 5.575, 19.371], [4.483, 6.428, 19.808], [6.204, 4.365, 23.154], [7.959, 8.464, 23.584], [6.21, 8.147, 21.763], [2.58, 5.668, 19.399], [0.884, 9.682, 19.52], [9.702, 5.624, 21.579], [1.11, 2.852, 18.09], [10.452, 2.825, 14.464], [9.712, 9.616, 23.156], [9.713, 8.145, 21.771], [7.756, 3.11, 16.107], [1.963, 8.882, 16.882], [1.978, 7.822, 14.448], [0.964, 8.46, 23.592], [9.675, 6.876, 17.768], [4.392, 2.541, 18.081], [5.914, 3.326, 14.959], [7.955, 1.78, 22.054], [6.212, 9.613, 23.155], [7.998, 6.884, 19.953], [6.321, 9.18, 17.763], [6.207, 0.371, 21.572], [7.95, 5.656, 23.532], [7.959, 7.03, 22.059], [4.456, 0.404, 23.528], [2.7, 2.892, 21.774], [9.708, 0.37, 21.568], [2.696, 5.619, 21.576], [0.985, 6.814, 20.012], [6.318, 1.447, 14.498], [1.002, 1.692, 19.911], [4.515, 3.111, 16.212], [0.953, 5.652, 23.537], [2.711, 9.613, 23.16], [7.805, 1.544, 19.852], [9.701, 2.898, 21.766], [6.209, 10.252, 15.873], [4.664, 7.059, 16.064], [8.285, 4.421, 19.132], [3.857, 5.921, 13.438], [2.381, 3.849, 14.338], [9.403, 9.661, 17.669], [2.229, 9.874, 14.957], [0.919, 7.141, 16.221], [6.765, 1.451, 12.191], [8.705, 2.05, 14.642], [2.645, 7.576, 12.446], [0.302, 5.408, 14.083], [9.911, 8.627, 15.306], [8.608, 9.352, 13.502], [2.618, 1.4, 17.833], [2.565, 0.197, 19.511], [6.868, 8.501, 14.705], [0.888, 4.241, 16.484], [6.838, 9.819, 12.282], [8.695, 0.93, 13.043], [2.576, 6.618, 17.694]]}, "run_times": ["melt and quench of 2 cells with the learned potential PET-MAD, 64 runs (165 atoms): 3,863 to 7,156 s each on 4 vCPUs (AMD EPYC).", "r²SCAN relaxation, 128 runs (165 atoms): 141 to 1,082 s each on 16 vCPUs (AMD EPYC, Intel Xeon).", "HSE06 single point, 4 runs (165 atoms): 471 to 678 s each on 16 vCPUs (AMD EPYC)."]}